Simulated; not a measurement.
{"formula": "LaSbO4", "space_group": "C2/c", "property": "refractive index and optical absorption", "method": {"name": "r²SCAN by independent particles, moved to HSE06's gap, without excitons, local fields, phonons or spin–orbit coupling", "program": "dft", "known_error": "In our tests on 54 crystals with direct gaps over 1.2 eV, it missed the refractive index measured below the gap by 3% on average, while Abbe numbers were about a quarter too high, and absorption near the edge was often only half the measured."}, "notes": ["If p, d or f levels of Sb form a band edge, spin–orbit coupling mixes them, which can brighten a weak or forbidden transition, though not one that parity forbids, and can shrink the spread between polarisations. r²SCAN misplaces the f levels of La, so the transitions from or to them are unreliable.", "The remaining notes are on the crystal's structure and ground state.", "The gap in r²SCAN is typically 20 to 30% too narrow, by our tests."], "caution": "The crystal's structure or ground state is in some doubt; see the notes after the results.", "structure": {"cell": {"a": 7.2, "b": 11.349, "c": 5.107, "beta": 126.56}, "sites": [["La", "4e", 0, 0.1436, 0.25], ["Sb", "4e", 0, 0.587, 0.25], ["O", "8f", 0.1506, 0.2959, 0.664], ["O", "8f", 0.2143, 0.4666, 0.2128]], "relaxed_in": "r²SCAN", "starting_structure": "a calculated one from the Alexandria database"}, "values": {"refractive_index_at_long_wavelengths": 1.96, "electronic_permittivity": 3.83, "refractive_index_at_589_nm": 1.99, "refractive_index_at_589_nm_by_polarisation": {"along b": 1.98, "nearly perpendicular to the ab plane": 1.98, "at 8° from a": 2.02}, "birefringence_at_long_wavelengths": 0.042, "birefringence_at_589_nm": 0.043, "abbe_number": 39, "onset_of_direct_absorption_at_1_per_μm_eV": 4.53, "onset_above_band_gap_eV": 0.37, "onset_of_direct_absorption_at_10_per_μm_eV": 5.34, "direct_absorption_at_589_nm_per_μm": 0, "efficiency_of_an_ideal_solar_cell_0.5_μm_thick_by_direct_absorption_percent": 0.0}, "ground_state": {"method": "r²SCAN", "program": "dft", "energy_above_hull_meV_per_atom": 43, "magnetic_order": "none"}, "notes_on_the_results": {"notes": ["Every transition is moved up by 1.05 eV, which makes the least direct gap 4.16 eV, as in HSE06. That is also its band gap.", "The transition across r²SCAN's least direct gap, at Γ, is weak: its Kane energy 2|p|²/m is 0.15 eV, as a mean over polarisations. The first transition at that point whose mean Kane energy is 1 eV or more lies 0.35 eV higher.", "Direct absorption that is under 1 per μm, but can still matter in a thick piece, begins at the least direct gap of 4.16 eV.", "Some polarisation reaches 1 per μm at 4.51 eV, and at 4.81 eV all of them do, a spread of 0.30 eV. The first polarisation lies along b and the last at 10° from a, 90° apart.", "Up to 11 eV, the mean ε₂, smoothed by 0.1 eV, has peaks of 3.3 at 7.3 eV and 5.7 at 10.1 eV.", "The onsets share the error of HSE06's gap. In our tests on crystals other than halides to which it gave 4 to 6 eV, HSE06 missed 14 measured band gaps by 0.4 eV on average, nearly always too narrow, and 28 edges of absorption by as much, either way.", "The remaining notes are on the crystal's structure and ground state.", "The crystal lies 43 meV per atom above another structure of this formula, one from the Materials Project in space group P2_1/c."]}, "run_times": {"this_property": ["HSE06 single point with band energies (12 atoms, 36 k-points, bands at 5 k-points): 13 s on 16 vCPUs (Intel Xeon).", "r²SCAN single point with independent-particle optics (12 atoms, 120 k-points, 60-point k-mesh for the optics, 111 bands, k·p interpolation between the k-points): 52 s on 4 vCPUs (Intel Xeon).", "r²SCAN single point with independent-particle optics (12 atoms, 120 k-points, 1 k-point for the optics, 44 empty bands): 21 s on 4 vCPUs (Intel Xeon).", "Together these used 8.3 vCPU-minutes."]}}